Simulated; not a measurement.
{"formula": "EuV2O6", "space_group": "C2/m", "property": "orbital make-up of the electronic states", "method": {"name": "r²SCAN, with Löwdin's projections of the states", "program": "our DFT code", "known_error": "In our tests on 61 crystals, our DFT code and VASP agreed within 0.05 eV on a centre and 1 point on a share nine times in ten, but another choice of orbitals often changes a share by 10 to 60% of itself, and typically moves a centre by 0.1 eV, or by 0.3 for an early metal's d and 0.7 for a metal's p."}, "notes": ["Our DFT code projects the states on free atoms' orbitals, made orthogonal by Löwdin's method, and our own script averages over energy, so counts and shares are approximate.", "A shell's centre is the mean energy of the middle 80% of its filled states, over all its element's atoms, and its marks are the means around their 10% and 90% points. Its count includes its share of the bonds, so a formally empty shell has one too.", "What a shell has below the lowest energy that is counted, as in the 2s bands of N, O and F, is left out, so its count can be short.", "Energies are from the Fermi level, and states are counted down to −12 eV. A shell may have gaps between its marks, so its centre is a mean and needn't be a level. Weight in a distant band can pull a mark far out, and the centre too.", "Densities of states are of both spins, and are converged to about 5%, except beside narrow peaks and in dips. Those at the Fermi level are averaged over about 0.1 eV, so beside a steep edge they take in its tail.", "The rest of the states lies in shells that aren't named, such as most elements' outer s, or in no orbital, as between the atoms. Most metals' empty p shells aren't projected on, so their neighbours' counts and shares take in part of that weight.", "The d shell of Eu is wide enough to take in part of the neighbours' states, so its weight in the filled states and at the Fermi level can be too high.", "These states are calculated without spin–orbit coupling, which would split Eu 4f.", "The remaining notes are on the crystal's structure and ground state.", "r²SCAN can make the volume of a compound of divalent Eu 5% too small. It also binds trivalent Eu too weakly, by about 0.6 eV for each Eu atom beyond its usual error, in our test against measurement.", "r²SCAN can choose the wrong magnetic order in a metal."], "caution": "The crystal's structure or ground state is in some doubt; see the notes after the results.", "structure": {"cell": {"a": 10.431, "b": 3.718, "c": 7.048, "beta": 104.35}, "sites": [["Eu", "2a", 0, 0, 0], ["V", "4i", 0.2388, 0, 0.6668], ["O", "4i", 0.0972, 0, 0.7248], ["O", "4i", 0.2361, 0, 0.3898], ["O", "4i", 0.3655, 0, 0.8769]], "relaxed_in": "r²SCAN", "starting_structure": "a guess, made by putting other elements into another crystal's structure, and relaxing or resizing it with learned potentials"}, "values": {"filled_shells": {"Eu 5d": {"electrons_per_atom": 0.9, "centre_eV": -5.2, "lower_mark_eV": -6.2, "upper_mark_eV": -3.6}, "Eu 4f": {"electrons_per_atom": 6.5, "centre_eV": -0.62, "lower_mark_eV": -1.1, "upper_mark_eV": -0.3}, "V 3d": {"electrons_per_atom": 2.9, "centre_eV": -5.55, "lower_mark_eV": -6.9, "upper_mark_eV": -2.5}, "O 2p": {"electrons_per_atom": 4.8, "centre_eV": -4.74, "lower_mark_eV": -6.6, "upper_mark_eV": -3.2}}, "states_at_the_fermi_level_per_eV_per_atom": 0.3, "mean_states_per_eV_per_atom_in_ranges_from_the_fermi_level": {"−1.5 to 0 eV": 0.52, "−0.3 to 0 eV": 0.37, "0 to 0.3 eV": 0.4, "0 to 1.5 eV": 0.52}, "shares_at_the_fermi_level_percent": {"Eu 4f": 56, "V 3d": 33, "O 2p": 7, "Eu 5d": 1, "the rest": 1}, "states_at_the_fermi_level_per_eV_per_atom_of_its_element": {"Eu 5d": 0.039, "Eu 4f": 1.53, "V 3d": 0.45, "O 2p": 0.034}}, "ground_state": {"method": "r²SCAN", "program": "our DFT code", "energy_above_hull_meV_per_atom": 23, "magnetic_order": "ferromagnetic"}, "notes_on_the_results": {"notes": ["Within 1.5 eV of the Fermi level the density of states, per eV and atom and averaged over about 0.1 eV, is highest (1.51) at −0.55 eV. It stays above half of that from −0.68 to −0.38 eV. Unaveraged, it is under 0.002, as in a gap or a very light band, from about −2.93 to −1.03 eV.", "The remaining notes are on the crystal's structure and ground state.", "Another structure of this formula, one built by analogy with a form of SrV₂O₆, in space group Pnma, lies 7 meV per atom below the crystal.", "Its Eu has a moment of about 6 μB, which marks it as trivalent, or nearly so. The real trivalent ion has no moment in its ground state, since its orbital moment, which is left out here, cancels its spin. r²SCAN also puts its one empty majority-spin 4f level at or just above the Fermi level, which closes any real gap or makes it far too narrow.", "r²SCAN puts europium's filled 4f states too high, which often closes a gap, and then makes its magnetic order unreliable. In that functional the crystal's electrons nearly fill whole bands, so the real one may well be a semiconductor."]}, "run_times": {"this_property": ["Our DFT code, r²SCAN single point with density of states (9 atoms, 500 k-points, 3,610-point k-mesh for the density of states, spin-polarised): 64 s on 16 vCPUs (AMD EPYC)."]}}